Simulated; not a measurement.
{"formula": "SrPt2P3", "space_group": "P2_1/c", "property": "electric field gradients and quadrupole couplings", "method": {"name": "r²SCAN", "program": "dft", "known_error": "In our tests on 74 crystals, 83 quadrupole couplings of various elements lay typically 10% from the measured ones, and within 25% four times in five, though small ones can be far off."}, "notes": ["The gradients are for atoms at rest. Vzz is the tensor's principal value of largest size. A coupling is the size of eQVzz/h, for the isotope's tabulated quadrupole moment Q (Stone, IAEA, INDC(NDS)-0833, 2021). A site's number counts its element's sites in the structure's order.", "Spin–orbit coupling is left out, which can move the gradients at and beside Pt. In our tests it moved some heavy elements' by next to nothing, and Bi's in Bi₂Se₃ by over half."], "caution": "Some of these results are doubtful; see the notes after them.", "structure": {"cell": {"a": 8.091, "b": 5.827, "c": 11.401, "beta": 103.5}, "sites": [["Sr", "4e", 0.2358, 0.1282, 0.3585], ["Pt", "2a", 0, 0, 0], ["Pt", "2b", 0.5, 0, 0], ["Pt", "4e", 0.337, 0.511, 0.1613], ["P", "4e", 0.0624, 0.1221, 0.5729], ["P", "4e", 0.2719, 0.6196, 0.5909], ["P", "4e", 0.4535, 0.1473, 0.1794]], "relaxed_in": "r²SCAN", "starting_structure": "a guess, made by putting other elements into another crystal's structure, and relaxing or resizing it with learned potentials"}, "values": {"sites": {"Sr": {"Vzz_1e21_V_per_m2": -8.34, "asymmetry": 0.52, "Vzz_axis": "towards a neighbouring P", "isotope": "87Sr", "quadrupole_coupling_size_MHz": 61.5, "highest_NQR_line_MHz": 10.0}, "Pt1": {"Vzz_1e21_V_per_m2": null}, "Pt2": {"Vzz_1e21_V_per_m2": null}, "Pt3": {"Vzz_1e21_V_per_m2": null}, "P1": {"Vzz_1e21_V_per_m2": 6.43, "asymmetry": 0.88}, "P2": {"Vzz_1e21_V_per_m2": -4.27, "asymmetry": 0.7}, "P3": {"Vzz_1e21_V_per_m2": 4.87, "asymmetry": 0.2}}}, "ground_state": {"method": "r²SCAN", "program": "dft", "energy_above_hull_meV_per_atom": 38, "magnetic_order": "none"}, "notes_on_the_results": {"notes": ["In 10²¹ V/m², Vzz comes out as +40.6 (asymmetry 0.05) at Pt1, +47.1 (asymmetry 0.33) at Pt2 and +39.7 (asymmetry 0.03) at Pt3. That isn't given as a value, since it's what is left of large parts that cancel, on which our codes have disagreed.", "Where the asymmetry is near 1, Vzz's sign and axis say little.", "The remaining notes are on the crystal's structure and ground state.", "The crystal's relaxation moved far from the starting structure.", "In r²SCAN, a gap as narrow as this crystal's is often half the real one, or less."]}, "run_times": {"this_property": ["r²SCAN single point with electric field gradients (24 atoms, 80 k-points): 22 s on 16 vCPUs (Intel Xeon)."]}}